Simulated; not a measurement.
{"formula": "TaPt3", "space_group": "Pmmn", "property": "surface energy and work function", "of": {"face": "(1 0 0)", "termination": "TaPt3, with TaPt3 at 2.29 Å beneath it as cut"}, "method": {"name": "r²SCAN on a slab", "program": "dft", "known_error": "In our r²SCAN tests, work functions were 0.2 eV too low on average and up to 0.7 (37 faces of 16 crystals), and five elements' mean surface energies within 21% of measurement; compounds' are untested."}, "notes": ["The surface stress is rough: in our test on one face of a metal, it went from 0.8 to 1.9 N/m with the mesh and the thickness.", "The cut breaks 22.0 Pt–Pt (2.81 to 2.82 Å) and 22.0 Ta–Pt (2.77 to 2.81 Å) bonds per nm², for the two new faces together.", "The slab is bare and stoichiometric. A learned potential (PET-OMat) chose its cut and starting positions, from which r²SCAN relaxed it. A reconstruction may have been missed, and no other thickness was tried.", "The values leave out spin–orbit coupling."], "values": {"surface_energy_J_per_m2": 2.0, "work_function_eV": 5.08, "tensile_surface_stress_averaged_over_directions_N_per_m": 3.7, "outer_atoms_move_out_from_slab_middle_A": {"Ta": -0.18, "Pt": 0.01}}, "structure": {"origin_choice": 2, "cell": {"a": 4.583, "b": 5.56, "c": 4.895}, "sites": [["Ta", "2a", 0.25, 0.25, 0.1596], ["Pt", "2b", 0.25, 0.75, 0.158], ["Pt", "4e", 0.25, -0.0001, 0.6657]], "relaxed_in": "r²SCAN", "starting_structure": "a measured one from the Crystallography Open Database", "slab": {"atoms": 24, "thickness_A": 13.7, "surface_cell": {"a": 4.9, "b": 5.56, "gamma": 90.0}}}, "ground_state": {"method": "r²SCAN", "program": "dft", "energy_above_hull_meV_per_atom": 0, "magnetic_order": "none"}, "run_times": {"this_property": ["The learned potential PET-OMat, screening and relaxations of candidate slabs, 3 runs (at most 112 atoms): from 17 s (1 face) to 70 s (12 faces) on 16 vCPUs, summing to 2.0 min.", "r²SCAN relaxation in a fixed cell, 5 runs (cell with vacuum): from 79 s (24 atoms, 56 k-points, 4 steps) to 18 min (48 atoms, 32 k-points, 5 steps) on 16 vCPUs (AMD EPYC), summing to 36 min.", "r²SCAN single point, 9 runs: from 14 s (8 atoms, 12×12×12 k-mesh) to 5.3 min (48 atoms, 72 k-points, cell with vacuum) on 16 vCPUs, summing to 14 min.", "Together these used 14 vCPU-hours.", "These runs were for 5 cuts of its faces together."]}}